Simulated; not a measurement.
{"series": "Loss of Et from HfEt3Z as a radical, in the gas", "what_changes": "the ligand Z, which stays", "about": "These values are gathered from the members' own records, and the series may have further members that aren't given here. A pair of members is compared in the methods that have both. The methods disagree on it if two put it in opposite orders, each by more than any stated margin, and it's otherwise too close to tell if one is within that margin. Signs are counted likewise. A percentage is null where the mean size is within the margin. Agreement between methods doesn't show that they're right.", "quantities": [{"quantity": "the reaction's enthalpy at 298 K, in kJ/mol", "methods_and_checks": ["Single points, in Gaussian bases, on PBE0-D3(BJ) structures, with shared vibrational and spin–orbit terms. CCSD(T) is in a triple-zeta basis, with MP2's correction to quadruple zeta. A member may never have been made. The check that follows covers only the members that are marked as within it. On 30 measured transition metals' bond enthalpies (nearly all to F, Cl or methyl, and none of them to Zr or Hf), ωB97M-V is off by a mean of 18 kJ/mol (4.8%), and passes the marks that were set beforehand."], "members": [{"member": "HfCpEt3 (Z = Cp)", "ωB97M-V": 310.9, "PBE0-D3(BJ)": 293.3, "r²SCAN-D4": 279.3, "ωB97M(2)": 309.5, "CCSD(T)": 306.8}, {"member": "Hf(MeCp)Et3 (Z = MeCp, methylcyclopentadienyl)", "ωB97M-V": 310.0, "PBE0-D3(BJ)": 291.4, "r²SCAN-D4": 276.5, "ωB97M(2)": 308.0, "CCSD(T)": 305.1}, {"member": "HfEt4 (Z = Et)", "ωB97M-V": 320.5, "PBE0-D3(BJ)": 302.3, "r²SCAN-D4": 289.6, "ωB97M(2)": 319.5, "CCSD(T)": 317.7}], "agreement": {"margin": 4.0, "all methods": {"on_each_member's_sign": {"agree": 3, "disagree": 0}, "on_each_pair's_order": {"agree": 2, "disagree": 0, "too_close_to_tell": 1}}, "PBE0-D3(BJ) against ωB97M-V": {"on_each_member's_sign": {"agree": 3, "disagree": 0}, "on_each_pair's_order": {"agree": 2, "disagree": 0, "too_close_to_tell": 1}, "mean_difference": -18.1, "mean_absolute_difference_as_percent_of_the_mean_size": 5.8, "mean_absolute_difference_in_changes_between_members_as_percent_of_their_mean_size": 9.5}, "r²SCAN-D4 against ωB97M-V": {"on_each_member's_sign": {"agree": 3, "disagree": 0}, "on_each_pair's_order": {"agree": 2, "disagree": 0, "too_close_to_tell": 1}, "mean_difference": -32.0, "mean_absolute_difference_as_percent_of_the_mean_size": 10.2, "mean_absolute_difference_in_changes_between_members_as_percent_of_their_mean_size": 24.8}, "ωB97M(2) against ωB97M-V": {"on_each_member's_sign": {"agree": 3, "disagree": 0}, "on_each_pair's_order": {"agree": 2, "disagree": 0, "too_close_to_tell": 1}, "mean_difference": -1.47, "mean_absolute_difference_as_percent_of_the_mean_size": 0.5, "mean_absolute_difference_in_changes_between_members_as_percent_of_their_mean_size": 9.5}, "CCSD(T) against ωB97M-V": {"on_each_member's_sign": {"agree": 3, "disagree": 0}, "on_each_pair's_order": {"agree": 2, "disagree": 0, "too_close_to_tell": 1}, "mean_difference": -3.93, "mean_absolute_difference_as_percent_of_the_mean_size": 1.3, "mean_absolute_difference_in_changes_between_members_as_percent_of_their_mean_size": 20.0}}}, {"quantity": "the length of the bond that breaks, in Å", "methods_and_checks": ["Relaxed in PBE0-D3(BJ), in the DFT code. On 33 measured gas-phase bond lengths, PBE0-D3(BJ) is off by a mean of 0.009 Å (0.5%), and passes the marks that were set beforehand."], "members": [{"member": "HfCpEt3 (Z = Cp)", "PBE0-D3(BJ)": 2.221}, {"member": "Hf(MeCp)Et3 (Z = MeCp, methylcyclopentadienyl)", "PBE0-D3(BJ)": 2.223}, {"member": "HfEt4 (Z = Et)", "PBE0-D3(BJ)": 2.208}]}]}